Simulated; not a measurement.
{"formula": "VNi4Al5", "space_group": "P4/mmm", "property": "orbital make-up of the electronic states", "method": {"name": "r²SCAN, with Löwdin's projections of the states", "program": "our DFT code", "known_error": "In our tests on 61 crystals, our DFT code and VASP agreed within 0.05 eV on a centre and 1 point on a share nine times in ten, but another choice of orbitals often changes a share by 10 to 60% of itself, and typically moves a centre by 0.1 eV, or by 0.3 for an early metal's d and 0.7 for a metal's p."}, "notes": ["Our DFT code projects the states on free atoms' orbitals, made orthogonal by Löwdin's method, and our own script averages over energy, so counts and shares are approximate.", "A shell's centre is the mean energy of the middle 80% of its filled states, over all its element's atoms, and its marks are the means around their 10% and 90% points. Its count includes its share of the bonds, so a formally empty shell has one too.", "Energies are from the Fermi level, and states are counted down to −12 eV, or −17 for V 3d and Al 3p. A shell may have gaps between its marks, so its centre is a mean and needn't be a level. Weight in a distant band can pull a mark far out, and the centre too.", "Densities of states are of both spins, and are converged to about 5%, except beside narrow peaks and in dips. Those at the Fermi level are averaged over about 0.1 eV, so beside a steep edge they take in its tail.", "The rest of the states lies in shells that aren't named, such as most elements' outer s, or in no orbital, as between the atoms. Most metals' empty p shells aren't projected on, so their neighbours' counts and shares take in part of that weight."], "caution": "The crystal's structure or ground state is in some doubt; see the notes after the results.", "structure": {"cell": {"a": 2.818, "c": 15.51}, "sites": [["V", "1a", 0, 0, 0], ["Ni", "2g", 0, 0, 0.2166], ["Ni", "2g", 0, 0, 0.4059], ["Al", "1d", 0.5, 0.5, 0.5], ["Al", "2h", 0.5, 0.5, 0.1229], ["Al", "2h", 0.5, 0.5, 0.3112]], "relaxed_in": "r²SCAN", "starting_structure": "a calculated one from the Alexandria database"}, "values": {"filled_shells": {"V 3d": {"electrons_per_atom": 4.0, "centre_eV": -1.71, "lower_mark_eV": -3.8, "upper_mark_eV": -0.4}, "Ni 3d": {"electrons_per_atom": 9.0, "centre_eV": -2.44, "lower_mark_eV": -4.1, "upper_mark_eV": -1.1}, "Al 3p": {"electrons_per_atom": 2.4, "centre_eV": -4.39, "lower_mark_eV": -8.3, "upper_mark_eV": -1.3}}, "states_at_the_fermi_level_per_eV_per_atom": 0.36, "mean_states_per_eV_per_atom_in_ranges_from_the_fermi_level": {"−1.5 to 0 eV": 0.55, "−0.3 to 0 eV": 0.45, "0 to 0.3 eV": 0.37, "0 to 1.5 eV": 0.4}, "shares_at_the_fermi_level_percent": {"Ni 3d": 44, "Al 3p": 27, "V 3d": 18, "the rest": 11}, "states_at_the_fermi_level_per_eV_per_atom_of_its_element": {"V 3d": 0.64, "Ni 3d": 0.4, "Al 3p": 0.19}}, "ground_state": {"method": "r²SCAN", "program": "our DFT code", "energy_above_hull_meV_per_atom": 17, "magnetic_order": "antiferromagnetic"}, "notes_on_the_results": {"notes": ["Within 1.5 eV of the Fermi level the density of states, per eV and atom and averaged over about 0.1 eV, is highest (0.87) at −0.50 eV. It stays above half of that from −0.72 to −0.12 eV. Within 1.5 eV of the Fermi level it is lowest (0.35) at +0.40 eV.", "The remaining notes are on the crystal's structure and ground state.", "Only some starts reach its moments, and DFT often gives such a metal moments that the real one lacks, so this one's may not be real.", "Against the structure on which the magnetic orders were first compared, the lowest one's relaxation strains the crystal by up to 1.1% and shifts atoms by up to 0.04 Å."]}, "run_times": {"this_property": ["Our DFT code, r²SCAN single point with density of states (20 atoms, 9×9×9 k-mesh, 17×17×17 k-mesh for the density of states, spin-polarised): 2.5 min on 16 vCPUs (Intel Xeon)."]}}